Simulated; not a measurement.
{"formula": "BaSrTeSe", "space_group": "R3m", "property": "surface energy and band edges", "of": {"face": "(1 0 -1 4)", "terminations": ["BaSe, with SrTe at 0.12 Å beneath it as cut", "SrTe, with BaSe at 0.12 Å beneath it as cut"]}, "method": {"name": "r²SCAN+rVV10 on a slab, with HSE06 for the band edges that are marked so", "program": "dft", "known_error": "In our tests on ten faces, ionisation energies were on average 0.4 eV off in HSE06 and 0.8 in r²SCAN, and up to 1.1 and 1.7 too low (MgO), and seven faces' affinities 0.3 and 0.4 eV off on average, and up to 0.9 and 1.2; the surface energy is untested."}, "notes": ["The cut breaks 2.3 Ba–Se (3.30 Å), 2.3 Ba–Te (3.45 Å), 2.3 Sr–Se (3.20 Å) and 2.3 Sr–Te (3.32 Å) bonds per nm², for the two new faces together.", "The slab's two sides differ, so its energy and stress are their means, and any pair of numbers is in the order of the terminations.", "The slab is bare and stoichiometric. A learned potential (PET-OMat) chose its cut and starting positions, from which r²SCAN+rVV10 relaxed it, with its middle held. A reconstruction may have been missed.", "The remaining notes are on the crystal's structure and ground state.", "The gap in r²SCAN+rVV10 is typically 20 to 30% too narrow, by our tests.", "With spin–orbit coupling a gap in r²SCAN+rVV10 is usually too narrow, so it needn't be nearer the real one than the gap without."], "values": {"mean_surface_energy_J_per_m2": 0.42, "ionisation_energy_eV": [4.5, 4.55], "electron_affinity_eV": [2.5, 2.54], "ionisation_energy_hse06_eV": [4.72, 4.76], "electron_affinity_hse06_eV": [2.3, 2.35], "mean_tensile_surface_stress_averaged_over_directions_N_per_m": 0.7, "outer_atoms_move_out_from_slab_middle_A": [{"Ba": -0.01, "Se": -0.08}, {"Sr": -0.15, "Te": 0.1}]}, "structure": {"cell": {"a": 4.682, "c": 23.055}, "sites": [["Ba", "3a", 0, 0, 0], ["Sr", "3a", 0, 0, 0.49], ["Te", "3a", 0, 0, 0.2403], ["Se", "3a", 0, 0, 0.7489]], "relaxed_in": "r²SCAN+rVV10", "starting_structure": "a calculated one from the Alexandria database", "slab": {"atoms": 28, "thickness_A": 23.2, "surface_cell": {"a": 4.68, "b": 9.4, "gamma": 90.0}}}, "ground_state": {"method": "r²SCAN+rVV10", "program": "dft", "energy_above_hull_meV_per_atom": 40, "magnetic_order": "none"}, "notes_on_the_results": {"notes": ["The values leave out spin–orbit coupling, which takes the crystal's gap from 2.00 to 1.77 eV, and can move both band edges."]}, "run_times": {"this_property": ["The learned potential PET-OMat, first guess at the structure, which DFT may not use (4 atoms): 10 s on 4 vCPUs (AMD EPYC).", "The learned potential PET-OMat, screening and relaxations of candidate slabs, 3 runs (at most 128 atoms): from 26 s (1 face) to 2.6 min (13 faces) on 16 vCPUs (AMD EPYC), summing to 4.1 min.", "r²SCAN+rVV10 single point, 15 runs (cell with vacuum): from 47 s (20 atoms, 15 k-points) to 5.0 min (48 atoms, 9 k-points) on 16 vCPUs, summing to 31 min.", "r²SCAN+rVV10 single point, 4 runs: from 20 s (4 atoms, 120 k-points) to 79 s (20 atoms, 6 k-points, cell with vacuum) on 4 vCPUs (Intel Xeon), summing to 2.7 min.", "r²SCAN+rVV10 relaxation in a fixed cell, 8 runs (cell with vacuum): from 2.3 min (20 atoms, 8 k-points, 4 steps) to 8.1 min (48 atoms, 4 k-points, 4 steps) on 16 vCPUs, summing to 43 min.", "r²SCAN+rVV10 single point with band energies, 4 runs (cell with vacuum): from 3.1 min (28 atoms, 15 k-points, bands at 18 k-points) to 13 min (48 atoms, 9 k-points, bands at 17 k-points) on 16 vCPUs, summing to 36 min.", "r²SCAN+rVV10 single point with band energies, 2 runs (4 atoms, bands at 1 k-point): 11 s (64 k-points) and 11 s (49 k-points) on 4 vCPUs (Intel Xeon).", "HSE06 single point, 5 runs: from 17 s (4 atoms, 64 k-points) to 22 min (32 atoms, 4 k-points, cell with vacuum) on 16 vCPUs, summing to 56 min.", "Together these used 45 vCPU-hours.", "These runs were for 4 cuts of its faces together."]}}